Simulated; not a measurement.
{"material": "amorphous Co₆₄Fe₂₆B₁₀", "nominal_atomic_percent": {"B": 10.0, "Co": 64.0, "Fe": 26.0}, "how_its_cells_were_made": "The learned potential PET-OMat-S 1.0 cooled 4 melts of about 100 atoms (starting temperature 2600 to 2900 K) at 71 to 79 K/ps, with its pressure corrected to DFT's, to 45% of their starting temperature, and then to 300 K in a few ps. VASP, in r²SCAN at one k-point, with collinear spin from a ferromagnetic start, then relaxed each glass's atoms and volume at 0 K. So fast a quench leaves more disorder than a real glass has, and the composition may really crystallise or unmix.", "cell": "Number 3 of 4. One cell's values scatter about the glass's.", "atoms_in_the_cell": {"B": 10, "Co": 64, "Fe": 26}, "structure": {"method": "A learned potential's quench, relaxed in r²SCAN by VASP.", "cubic_cell_side_angstrom": 10.221, "positions_angstrom": {"B": [[0.05, 5.38, 7.14], [6.43, 4.4, 5.92], [8.9, 8.97, 0.89], [1.56, 3.36, 3.93], [4.11, 3.78, 0.97], [5.0, 8.35, 1.27], [8.47, 9.76, 8.24], [2.66, 6.56, 1.81], [1.22, 8.72, 5.77], [5.14, 7.32, 7.2]], "Co": [[2.15, 5.12, 7.35], [5.43, 8.38, 5.4], [2.47, 9.06, 9.6], [9.91, 3.56, 3.14], [7.09, 0.11, 6.48], [3.15, 9.43, 5.17], [8.76, 0.37, 2.29], [1.98, 9.5, 7.44], [2.48, 4.89, 0.9], [7.9, 2.33, 3.45], [9.61, 5.99, 3.37], [1.88, 9.46, 3.35], [0.44, 5.04, 9.07], [3.79, 3.77, 3.36], [0.49, 4.72, 5.31], [8.71, 0.52, 10.04], [6.91, 6.23, 6.39], [4.56, 5.38, 6.97], [5.01, 5.91, 4.74], [10.19, 8.7, 9.24], [5.08, 0.56, 5.38], [1.66, 5.23, 3.08], [1.95, 2.92, 2.05], [1.55, 6.93, 10.11], [6.26, 4.08, 3.95], [6.1, 3.93, 7.86], [2.31, 0.64, 1.07], [5.43, 1.61, 7.47], [10.0, 8.88, 4.15], [7.36, 2.49, 9.09], [9.34, 6.74, 0.63], [0.89, 7.4, 2.29], [4.07, 1.87, 1.73], [5.4, 8.3, 9.44], [9.58, 9.07, 6.73], [3.15, 1.12, 6.52], [7.12, 2.42, 5.81], [8.32, 2.82, 1.1], [0.79, 0.74, 9.02], [5.81, 7.92, 3.14], [5.92, 3.33, 1.91], [4.23, 6.64, 0.48], [3.0, 8.5, 1.51], [4.95, 2.45, 9.75], [8.76, 0.54, 4.93], [8.6, 4.12, 7.27], [5.05, 5.54, 2.33], [0.91, 0.6, 5.66], [8.42, 7.92, 2.57], [8.99, 1.36, 7.43], [6.82, 10.14, 3.66], [4.58, 10.2, 0.33], [2.97, 1.47, 3.99], [8.34, 4.46, 4.85], [9.71, 2.57, 5.39], [7.79, 8.43, 4.96], [0.52, 9.47, 1.29], [5.49, 1.84, 3.63], [9.63, 2.89, 9.33], [8.22, 4.87, 9.76], [3.46, 7.17, 8.47], [3.22, 0.99, 8.87], [2.87, 5.15, 5.11], [2.21, 3.0, 5.71]], "Fe": [[6.82, 9.27, 1.32], [6.24, 6.24, 8.72], [4.51, 9.45, 7.54], [3.46, 7.38, 3.63], [3.8, 4.88, 9.22], [0.1, 4.52, 1.09], [7.87, 4.86, 2.13], [1.0, 7.28, 7.52], [7.04, 8.3, 7.4], [6.52, 0.24, 9.01], [3.23, 7.36, 6.2], [0.75, 3.0, 7.45], [6.02, 4.57, 0.1], [0.52, 1.22, 3.4], [4.42, 9.91, 2.87], [3.52, 3.09, 7.75], [7.84, 8.26, 9.57], [6.66, 6.81, 1.03], [6.54, 1.29, 1.22], [7.21, 6.34, 3.95], [1.23, 7.0, 4.71], [8.91, 6.6, 8.22], [2.01, 2.94, 9.77], [0.2, 1.8, 1.03], [4.67, 3.16, 5.57], [9.2, 6.68, 5.75]]}}, "density": {"method": "The volume that VASP's r²SCAN gave after the learned potential's quench.", "known_error": "Against 31 measured amorphous metals it was 3% high on average, and its root-mean-square error in a change was 9%.", "g_per_cm3": 8.29}}